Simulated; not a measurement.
{"formula": "SrY3Co", "space_group": "Pm-3m", "property": "magnetic ground state among collinear orders", "method": {"name": "r²SCAN", "program": "dft", "known_error": "On metals of V to Ni other than oxides and halides in our tests, it told rightly whether a magnet has a net moment or is an antiferromagnet in 82 of 96, made strong magnets' net moments 14% too large on average, and gave moments to 13 of 22 that have no magnetic order. Its competing phases and elements may have used any of our builds. Put on one zero, their energies agreed within 0.13 meV per atom in nine of ten, but about one magnetic run in fifty ended in another state."}, "notes": ["The moments are spins alone, and a site's is that within a sphere whose radius is about 0.4 of its atom's shortest bond.", "r²SCAN puts the magnetic metals Cr, Fe and Co too low in energy beside many of their compounds, so one that has been made can seem unstable, most of all where that element is among its competing phases.", "Plain r²SCAN's moments in the antiferromagnetic metals that we tested were about right where the measured ones are large, but 1 to 2 μB too high where those are about 2 μB or less. Plain r²SCAN also gives moments, small or large, to many metals that have no magnetic order."], "caution": "Some of these results are doubtful; see the notes after them.", "structure": {"cell": {"a": 5.417}, "sites": [["Sr", "1a", 0, 0, 0], ["Y", "3c", 0, 0.5, 0.5], ["Co", "1b", 0.5, 0.5, 0.5]], "relaxed_in": "r²SCAN", "starting_structure": "a calculated one from the Alexandria database"}, "values": {"magnetic_order": "antiferromagnetic", "kind_of_order_is_decided_in_this_method": true, "net_moment_μB_per_formula_unit": 0.0, "site_moments_μB": {"Co": [0.87, -0.87]}, "list_of_orders": [{"order": "the ground state's order (spins opposed in all of the Co–Co pairs at 5.42 Å)", "energy_meV_per_magnetic_atom": -26}, {"order": "spins opposed in 2/3 of the Co–Co pairs at 5.42 Å", "energy_meV_per_magnetic_atom": -15.2}, {"order": "spins opposed in 1/3 of the Co–Co pairs at 5.42 Å", "energy_meV_per_magnetic_atom": -4.5}, {"order": "parallel spins on Co (0.6 μB on Co)", "energy_meV_per_magnetic_atom": 0}]}, "ground_state": {"method": "r²SCAN", "program": "dft", "energy_above_hull_meV_per_atom": 97}, "notes_on_the_results": {"notes": ["By their coarse meshes of k-points, the list's energies can be several meV off.", "Spins are opposed in all of the Co–Co pairs at 5.42 Å and in none at 7.66 Å. The spins form alternating (111) layers, 3.1 Å apart.", "This is the lowest state found from five collinear starts. The list's distances and energies, per Co, are from rougher runs with fewer k-points, on the structure relaxed from parallel spins. With the full k-points, and relaxed only where that promised a gain, this state lies 15.8 meV per Co below the state whose large Co spins are parallel. Relaxing this order promised next to no gain, so its structure is the one to which the parallel start relaxed. The list leaves out the state without moments, which lies at +15.3."]}}